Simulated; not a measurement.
{"formula": "HgIn2Bi", "space_group": "Fm-3m", "property": "Bader charges", "method": {"name": "r²SCAN+rVV10, with Bader's analysis of the density", "program": "our DFT code", "known_error": "In our tests on over 100 crystals, our DFT code's and VASP's mean charges of an element differed by 0.01 e in the median, and by about 0.3 e at most, in perchlorates, where our DFT code's match a calculation with all the electrons."}, "notes": ["A Bader charge is not an oxidation state: in a salt it's usually smaller, and in an alloy it also counts how the atoms share the space.", "Our own script averages the atoms' charges, and gives any maximum of the density on a bond between two like atoms of a non-metal or metalloid to those atoms.", "Electrons between the atoms, as in an electride, count as an atom's unless the density has a maximum there.", "The values leave out spin–orbit coupling."], "structure": {"cell": {"a": 7.62}, "sites": [["Hg", "4a", 0, 0, 0], ["In", "8c", 0.25, 0.25, 0.25], ["Bi", "4b", 0.5, 0.5, 0.5]], "relaxed_in": "r²SCAN+rVV10", "starting_structure": "a calculated one from the Alexandria database"}, "values": {"mean_charges_e": {"Hg": -0.34, "In": 0.31, "Bi": -0.29}, "mean_basin_volumes_Å3": {"Hg": 28.3, "In": 25.0, "Bi": 32.4}}, "ground_state": {"method": "r²SCAN+rVV10", "program": "our DFT code", "energy_above_hull_meV_per_atom": 33, "magnetic_order": "none"}, "run_times": {"this_property": ["Our DFT code, r²SCAN+rVV10 single point with Bader charges (4 atoms, 2,000 k-points): 6 s on 4 vCPUs (AMD EPYC)."]}}